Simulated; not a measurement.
{"formula": "CoCuGa2", "space_group": "P4/mmm", "property": "altermagnetism and spin splitting", "method": {"name": "r²SCAN", "program": "dft", "known_error": "Its classing of a given order agreed with a second analysis for all 137 antiferromagnets in our tests, so it is as sure as the calculated order and structure."}, "notes": ["The remaining notes are on the crystal's structure and ground state.", "r²SCAN puts the magnetic metals Cr, Fe and Co too low in energy beside many of their compounds, so one that has been made can seem unstable, most of all where that element is among its competing phases.", "r²SCAN can give a metal moments that are too large, or that the real one lacks, and can choose the wrong order."], "structure": {"cell": {"a": 2.962, "c": 5.676}, "sites": [["Co", "1a", 0, 0, 0], ["Cu", "1b", 0, 0, 0.5], ["Ga", "2h", 0.5, 0.5, 0.2366]], "relaxed_in": "r²SCAN", "starting_structure": "a calculated one from the Alexandria database"}, "values": {"is_altermagnet": false, "largest_spin_moment_within_a_sphere_μB": 0.99}, "ground_state": {"method": "r²SCAN", "program": "dft", "energy_above_hull_meV_per_atom": 78, "magnetic_order": "antiferromagnetic"}, "notes_on_the_results": {"notes": ["In the calculated order, spins are parallel out to 4.19 Å, and opposed in all of the Co–Co pairs at 5.68 Å and in none at 5.92 Å. The real crystal's pattern can be another.", "It isn't an altermagnet, since a translation takes one spin's atoms to the other's, which makes the two spins' bands the same at every k-point. None of the orders that were searched is one."]}}